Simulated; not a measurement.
{"material": "ZrO2 with Eu on 6.25% of the cation sites and compensating vacancies on 1.56% of the O sites, stress-free", "series": ["ZrO2 with 2 X on cation sites and 1 anion vacancy, in a cell of 32 formula units, stress-free: the element X changes", "Fluorite oxides with 2 Eu on cation sites and 1 anion vacancy, in a cell of 32 formula units, stress-free: the host changes", "ZrO2 with 2n Eu on cation sites and n anion vacancies, in a cell of 32 formula units, stress-free: the number n changes"], "method": "Plane-wave PAW DFT in our DFT code, with static nuclei, in a neutral periodic cell of 32 formula units, Zr30Eu2O63. Structures were searched with the learned potential PET-MAD, which also proposed the steps, and relaxed on r²SCAN+rVV10's forces at the k-point (¼, ¼, ¼). Values in r²SCAN, PBEsol and LDA are each relaxed again in that functional, on its own lattice, and HSE06's are single points on the r²SCAN+rVV10 structures. Energies, gaps and charges are taken on four k-points that include Γ, after a search for lower electronic states, which also tries spin in the main method, and in the others if the gap is narrow. A gap is between the last filled and the first empty level there, a defect's included. The smooth cutoff is centred at 570 eV, or 510 eV in HSE06. The cell's edges are free and its angles held. The polar phase's long axis is a, its polar and spacer layers alternate along b, and its polar axis is c. Space groups are those of the pure oxides. The starting state was tested for a plateau by relaxing its atoms further, towards 0.001 eV/Å, and then its cell if they moved, and any fall of over 0.5 meV per formula unit was kept. The reversed states and any minimum on a route weren't tested so. The cations are in one fixed quasi-random arrangement. The 4f shell of Eu is held in the core. Coordinations are Hoppe's effective ones, with their weighted bond lengths. The dopants' and vacancies' sites aren't searched again in the reversed state, so it can differ in energy. Uniform reversal is a climbing elastic band on which the rows of anions along c are held in step, as is the ions' net shift along a and b. The atoms are otherwise free. A barrier is its top over the starting state. That top wasn't tested for a second unstable direction, so a lower way may lie beside it. The polarisation is half the charge that a reversal moves along c, by Berry phases. Those phases, and the images' and the reversed state's energies, are at (¼, ¼, ¼). The steepest slope is the field along c at which the band's own path would run downhill throughout. Nothing is relaxed in a field, so it only estimates the intrinsic coercive field. Real films switch by nuclei and moving walls, at lower fields. The free path holds no atoms, and its barrier depends on the cell's size. It was searched with PET-MAD, on which its way between the saddles rests. The other methods have only the saddle that is highest in the main one.", "known_errors": ["The checks against measurements give mean differences, for r²SCAN+rVV10 unless another method is named. Our marks were set beforehand. A value's is in brackets, and changes between compositions or stresses have to be within 50% of their size, with 80% going the right way.", "The polarisation by the tetragonal route, against spontaneous ones inferred from Y-doped HfO2 films: 12% off on 3 values (mark 20%). This met our marks.", "That polarisation, against √3 times the remanent one of (111) HfO2 films with Ce, Y or Zr: 2.1 times as large on 5 values (mark 20%); the changes are 46% off; 2 of 2 go the right way. This missed our marks. A remanent value counts only the part of a film that is polar and switches.", "The steepest slope of a uniform reversal's energy against its polarisation, on the route where it's least, against the coercive fields along c of (111) HfO2 films with Ce, Y or Zr: 7.7 times as large on 5 values (mark 50%). This missed our marks. Films switch by nuclei and moving walls.", "Barriers have no measured values. Other dopants weren't checked, nor the effects of vacancies or strain.", "VASP's r²SCAN+rVV10 differs by 4% on 22 barriers (of 74 meV per formula unit on average).", "In undoped crystals, on 24 barriers (of 106 meV per formula unit on average), the differences from the RPA are 5% for r²SCAN+rVV10, 7% for r²SCAN, 5% for PBEsol, 9% for LDA and 12% for HSE06.", "The free path is searched twice, the second time harder, and the lower sound one is kept. ", "Our DFT code warns that the Berry phases' mesh is coarse, but 2×2×4 k-points changed 15 polarisations by 0.3% at most.", "Another quasi-random arrangement of the dopants changed 48 uniform barriers by 11% on average, and 37 meV per formula unit at most."], "starting_state": {"r²SCAN+rVV10": {"a_b_c_A": [5.278, 5.09, 5.127], "volume_per_cation_site_A3": 34.43, "by_element": {"Eu": {"coordination": 6.9, "bond_A": 2.335, "bader_charge_e": 2.22}, "Zr": {"coordination": 6.6, "bond_A": 2.143, "bader_charge_e": 2.69}, "O": {"coordination": 3.4, "bond_A": 2.149, "bader_charge_e": -1.35}}, "mean_anion_shifts_from_fluorite_A": {"tetragonal_along_a": 0.33, "polar_along_c": 0.258, "antipolar_along_c": 0.248}}, "gap_eV": {"r²SCAN+rVV10": 3.98, "HSE06": 5.07}}, "uniform_reversal": {"by the tetragonal structure": {"motion": "The threefold oxygens go back through their fluorite sites, and the same layers end polar.", "barrier_meV_per_formula_unit": {"r²SCAN+rVV10": 28.3, "r²SCAN": 27.6, "HSE06": 27.8}, "polarisation_uC_per_cm2": {"r²SCAN+rVV10": 47.3, "r²SCAN": 45.7, "PBEsol": 48.3, "LDA": 49.2}, "steepest_slope_as_a_field_there_and_back_MV_per_cm": {"r²SCAN+rVV10": [7.1, 5.1], "r²SCAN": [5.9, 4.1], "PBEsol": [7.0, 5.4], "LDA": [10.2, 8.6]}, "reversed_state's_energy_meV_per_formula_unit": {"r²SCAN+rVV10": 17.4, "r²SCAN": 16.6, "PBEsol": 15.8, "LDA": 17.0}, "r²SCAN+rVV10": {"tetragonal_minimum": "yes", "note": "A structure on the way lies below both polar states, so they're only metastable against it.", "anions'_mean_travel_against_the_cations_A": 0.518, "effective_charge_of_an_anion_over_that_travel_e": -1.99, "images": {"charge_switched_uC_per_cm2": [0.0, 5.9, 12.8, 21.3, 27.9, 36.0, 45.5, 56.7, 67.0, 76.6, 82.7, 88.6, 94.6], "energy_meV_per_formula_unit": [0.0, 3.3, 10.3, 14.9, 12.1, 3.6, -2.3, 6.8, 21.9, 28.2, 25.8, 20.6, 17.4], "largest_force_left_eV_per_A": 0.06}}, "top": {"r²SCAN+rVV10": {"a_b_c_A": [5.256, 5.112, 5.13], "volume_per_cation_site_A3": 34.46, "by_element": {"Eu": {"coordination": 7.3, "bond_A": 2.336, "bader_charge_e": 2.23}, "Zr": {"coordination": 6.4, "bond_A": 2.137, "bader_charge_e": 2.69}, "O": {"coordination": 3.2, "bond_A": 2.146, "bader_charge_e": -1.35}}, "mean_anion_shifts_from_fluorite_A": {"tetragonal_along_a": 0.293, "polar_along_c": -0.153, "antipolar_along_c": -0.124}}, "gap_eV": {"r²SCAN+rVV10": 4.18, "HSE06": 5.28}}}, "with the layers changing roles": {"motion": "The spacer layers turn polar as the polar ones turn into spacers. Halfway is the Pbcn structure, or the tetragonal one where the antipolar shift vanishes.", "barrier_meV_per_formula_unit": {"r²SCAN+rVV10": 19.7, "r²SCAN": 20.1, "PBEsol": 20.0, "HSE06": 20.4}, "polarisation_uC_per_cm2": {"r²SCAN+rVV10": 47.3, "r²SCAN": 45.5, "PBEsol": 48.1, "LDA": 49.2}, "steepest_slope_as_a_field_there_and_back_MV_per_cm": {"r²SCAN+rVV10": [4.8, 4.9], "r²SCAN": [5.0, 5.1], "PBEsol": [4.8, 4.8], "LDA": [7.8, 6.4]}, "reversed_state's_energy_meV_per_formula_unit": {"r²SCAN+rVV10": 5.7, "r²SCAN": 4.8, "PBEsol": 6.5, "LDA": 8.4}, "antipolar_shift_near_halfway_A": {"r²SCAN+rVV10": 0.01, "r²SCAN": 0.01, "PBEsol": 0.01, "LDA": 0.01}, "r²SCAN+rVV10": {"anions'_mean_travel_against_the_cations_A": 0.521, "effective_charge_of_an_anion_over_that_travel_e": -1.99, "images": {"charge_switched_uC_per_cm2": [0.0, 5.4, 11.1, 17.2, 23.6, 30.7, 39.0, 48.9, 57.7, 65.2, 71.8, 78.2, 84.0, 89.5, 94.7], "energy_meV_per_formula_unit": [0.0, 2.5, 8.0, 13.5, 16.0, 13.3, 7.0, 4.1, 9.4, 16.6, 19.7, 18.7, 14.3, 8.6, 5.7], "largest_force_left_eV_per_A": 0.07}}, "top": {"r²SCAN+rVV10": {"a_b_c_A": [5.245, 5.12, 5.119], "volume_per_cation_site_A3": 34.37, "by_element": {"Eu": {"coordination": 7.5, "bond_A": 2.356, "bader_charge_e": 2.23}, "Zr": {"coordination": 6.4, "bond_A": 2.138, "bader_charge_e": 2.69}, "O": {"coordination": 3.3, "bond_A": 2.147, "bader_charge_e": -1.35}}, "mean_anion_shifts_from_fluorite_A": {"tetragonal_along_a": 0.282, "polar_along_c": -0.127, "antipolar_along_c": 0.109}}, "gap_eV": {"r²SCAN+rVV10": 4.36, "HSE06": 5.47}}}, "across the cation planes": {"motion": "The threefold oxygens go on through a plane of cations, by the Pbcm structure. That moves charge the opposite way to the other two routes.", "barrier_meV_per_formula_unit": {"r²SCAN+rVV10": 144.1, "r²SCAN": 156.2, "PBEsol": 146.9, "LDA": 144.5, "HSE06": 177.4}, "polarisation_uC_per_cm2": {"r²SCAN+rVV10": 67.9, "r²SCAN": 68.8, "PBEsol": 67.5, "LDA": 68.5}, "steepest_slope_as_a_field_there_and_back_MV_per_cm": {"r²SCAN+rVV10": [15.2, 13.6], "r²SCAN": [16.1, 14.5], "PBEsol": [15.9, 14.6], "LDA": [16.7, 14.6]}, "reversed_state's_energy_meV_per_formula_unit": {"r²SCAN+rVV10": 17.9, "r²SCAN": 17.4, "PBEsol": 16.0, "LDA": 16.8}, "r²SCAN+rVV10": {"anions'_mean_travel_against_the_cations_A": 0.739, "effective_charge_of_an_anion_over_that_travel_e": -2.0, "images": {"charge_switched_uC_per_cm2": [0.0, 7.7, 17.7, 31.5, 49.2, 69.4, 87.3, 103.7, 117.5, 127.9, 135.7], "energy_meV_per_formula_unit": [0.0, 6.5, 31.9, 76.9, 123.3, 143.9, 127.6, 87.9, 47.8, 24.3, 17.9], "largest_force_left_eV_per_A": 0.08}}, "top": {"r²SCAN+rVV10": {"a_b_c_A": [5.311, 5.034, 5.028], "volume_per_cation_site_A3": 33.61, "by_element": {"Eu": {"coordination": 7.0, "bond_A": 2.335, "bader_charge_e": 2.2}, "Zr": {"coordination": 6.1, "bond_A": 2.126, "bader_charge_e": 2.67}, "O": {"coordination": 3.0, "bond_A": 2.12, "bader_charge_e": -1.34}}, "mean_anion_shifts_from_fluorite_A": {"tetragonal_along_a": 0.373, "polar_along_c": 0.624, "antipolar_along_c": 0.623}}, "gap_eV": {"r²SCAN+rVV10": 3.54, "HSE06": 4.64}}}}, "easiest_uniform_route": {"r²SCAN+rVV10": "with the layers changing roles", "r²SCAN": "with the layers changing roles", "PBEsol": "with the layers changing roles", "HSE06": "with the layers changing roles"}, "lowest_free_path_found": {"search": "PET-MAD relaxed 14 paths, towards 3 reversed states. The one that was kept, by its r²SCAN+rVV10 top, began as the route with the layers changing roles, taken as a moving front. It has 2 high summits in PET-MAD, of which r²SCAN+rVV10 refined 1.", "barrier_meV_per_formula_unit": {"r²SCAN+rVV10": 14.8, "r²SCAN": 15.0, "PBEsol": 15.3, "LDA": 13.2, "HSE06": 14.3}, "r²SCAN+rVV10": {"barrier_eV_per_cell": 0.47, "barrier_over_the_lowest_uniform_one": 0.75, "rows_of_oxygen_at_the_top": {"under a fifth of the way": 0, "on their way": 7, "over four fifths of the way": 9}}, "top": {"r²SCAN+rVV10": {"a_b_c_A": [5.248, 5.118, 5.124], "volume_per_cation_site_A3": 34.41, "by_element": {"Eu": {"coordination": 7.5, "bond_A": 2.364, "bader_charge_e": 2.23}, "Zr": {"coordination": 6.4, "bond_A": 2.139, "bader_charge_e": 2.69}, "O": {"coordination": 3.3, "bond_A": 2.148, "bader_charge_e": -1.35}}, "mean_anion_shifts_from_fluorite_A": {"tetragonal_along_a": 0.293, "polar_along_c": -0.157, "antipolar_along_c": 0.144}}, "gap_eV": {"r²SCAN+rVV10": 4.32, "HSE06": 5.44}}}, "changes": {"from": "ZrO2, stress-free", "the barrier to uniform reversal by the tetragonal structure, in meV per formula unit": {"r²SCAN+rVV10": -13.9, "r²SCAN": -13.2, "HSE06": -13.3, "methods_agree_on_the_sign": "yes"}, "the barrier to uniform reversal with the layers changing roles, in meV per formula unit": "Not compared, as the two cases' bands pass by different structures halfway.", "the barrier to uniform reversal across the cation planes, in meV per formula unit": {"r²SCAN+rVV10": 15.0, "r²SCAN": 13.8, "PBEsol": 12.1, "LDA": 13.8, "HSE06": 13.6, "methods_agree_on_the_sign": "yes"}, "the barrier on the lowest free path found, in meV per formula unit": {"r²SCAN+rVV10": -27.4, "r²SCAN": -25.8, "PBEsol": -26.3, "LDA": -25.1, "HSE06": -26.6, "methods_agree_on_the_sign": "yes", "note": "The two paths lead to different reversed states, by different routes, which the methods can rank differently. The two paths differ in kind, as only one has its rows in step at its top."}, "the polarisation that reverses by the tetragonal structure, in μC/cm²": {"r²SCAN+rVV10": -6.4, "r²SCAN": -6.0, "PBEsol": -6.2, "LDA": -7.2, "methods_agree_on_the_sign": "yes"}, "the polarisation that reverses across the cation planes, in μC/cm²": {"r²SCAN+rVV10": 1.4, "r²SCAN": 1.0, "PBEsol": 1.3, "LDA": 2.4, "methods_agree_on_the_sign": "yes"}}, "r²SCAN+rVV10_structure_at_the_top_with_the_layers_changing_roles": {"cell_A": [[10.49, 0.0, 0.0], [0.0, 10.24, 0.0], [0.0, 0.0, 10.239]], "fractional_positions": {"Eu": "0.9979 0.0115 0.0250; 0.2441 0.5037 0.2661", "Zr": "0.0102 0.9974 0.5240; 0.0073 0.2524 0.2779; 0.9942 0.2602 0.7775; 0.0095 0.5085 0.0091; 0.0109 0.4951 0.5227; 0.9934 0.7473 0.2665; 0.9904 0.7605 0.7733; 0.2434 0.9969 0.2788; 0.2434 0.0000 0.7752; 0.2584 0.2552 0.0199; 0.2619 0.2547 0.5239; 0.2471 0.5019 0.7708; 0.2534 0.7647 0.0261; 0.2598 0.7568 0.5271; 0.5079 0.9934 0.0328; 0.5113 0.9953 0.5291; 0.4957 0.2527 0.2785; 0.4914 0.2589 0.7764; 0.5107 0.4928 0.0299; 0.5096 0.4939 0.5281; 0.4882 0.7519 0.2763; 0.4867 0.7559 0.7805; 0.7437 0.9884 0.2849; 0.7407 0.9881 0.7783; 0.7394 0.2334 0.0077; 0.7609 0.2487 0.5238; 0.7371 0.5073 0.2819; 0.7409 0.4959 0.7738; 0.7491 0.7478 0.0235; 0.7635 0.7547 0.5293", "O": "0.1623 0.1315 0.1387; 0.0904 0.1041 0.3744; 0.1748 0.1034 0.6163; 0.1024 0.1268 0.8689; 0.0899 0.3799 0.1427; 0.1403 0.3602 0.4050; 0.1077 0.3680 0.6518; 0.1473 0.3776 0.8991; 0.1367 0.6351 0.1180; 0.0805 0.6157 0.3804; 0.1692 0.6049 0.6164; 0.0872 0.6125 0.8616; 0.1095 0.8764 0.1595; 0.1498 0.8691 0.4040; 0.1064 0.8677 0.6504; 0.1406 0.8721 0.8964; 0.4177 0.1359 0.1298; 0.3407 0.1464 0.3743; 0.4218 0.1400 0.6284; 0.3442 0.1455 0.8767; 0.3710 0.3738 0.1383; 0.4016 0.3826 0.3994; 0.3588 0.3820 0.6470; 0.3952 0.3948 0.8912; 0.4014 0.6360 0.1249; 0.3444 0.6545 0.3826; 0.4176 0.6366 0.6320; 0.3299 0.6532 0.8719; 0.3569 0.8835 0.1502; 0.3990 0.8940 0.3972; 0.3590 0.8833 0.6511; 0.3913 0.8921 0.9001; 0.6682 0.0938 0.1286; 0.5931 0.1088 0.3802; 0.6721 0.1070 0.6295; 0.5972 0.1199 0.8884; 0.6277 0.3619 0.1452; 0.6484 0.3644 0.3986; 0.6077 0.3638 0.6468; 0.6388 0.3692 0.8934; 0.6490 0.6113 0.1309; 0.5860 0.6042 0.3745; 0.6689 0.6067 0.6244; 0.5874 0.6134 0.8804; 0.6024 0.8603 0.1486; 0.6450 0.8611 0.4007; 0.6081 0.8642 0.6512; 0.6369 0.8661 0.9006; 0.8951 0.1923 0.1292; 0.8447 0.1309 0.3849; 0.9251 0.1484 0.6267; 0.8457 0.1274 0.8765; 0.8940 0.3899 0.3745; 0.8568 0.3884 0.6432; 0.8865 0.3761 0.9105; 0.8905 0.6030 0.1393; 0.8320 0.6462 0.3775; 0.9185 0.6454 0.6230; 0.8409 0.6295 0.8820; 0.8494 0.8676 0.1529; 0.8994 0.8802 0.3987; 0.8583 0.8896 0.6481; 0.8804 0.8713 0.8965"}}, "run_times": ["tighter r²SCAN+rVV10 relaxations of the phases in our DFT code, 12 runs (95 atoms): 48 to 119 s each on 8 vCPUs (AMD EPYC 9755).", "one route's r²SCAN+rVV10 relaxations and elastic bands in our DFT code, with starts and steps from PET-MAD, 3 runs (95 atoms): 1,012 to 1,872 s each on 8 vCPUs (AMD EPYC 9755).", "a search for paths with PET-MAD, and its r²SCAN+rVV10 saddles in our DFT code, 2 runs (95 atoms): 981 to 1,507 s each on 16 vCPUs (AMD EPYC 9755, Intel Xeon 6975P-C).", "r²SCAN+rVV10 single points in our DFT code, with a search for lower electronic states and Bader charges (95 atoms): 1,764 s on 8 vCPUs (AMD EPYC 9755).", "the phases, bands and saddle relaxed again in r²SCAN, in our DFT code, with steps from PET-MAD (95 atoms): 2,241 s on 8 vCPUs (AMD EPYC 9755).", "tighter r²SCAN relaxations of the phases in our DFT code (95 atoms): 245 s on 8 vCPUs (AMD EPYC 9755).", "r²SCAN single points in our DFT code, with a search for lower electronic states (95 atoms): 673 s on 8 vCPUs (AMD EPYC 9755).", "the phases, bands and saddle relaxed again in PBEsol, in our DFT code, with steps from PET-MAD (95 atoms): 971 s on 8 vCPUs (AMD EPYC 9755).", "tighter PBEsol relaxations of the phases in our DFT code (95 atoms): 187 s on 8 vCPUs (AMD EPYC 9755).", "PBEsol single points in our DFT code, with a search for lower electronic states (95 atoms): 518 s on 8 vCPUs (AMD EPYC 9755).", "the phases, bands and saddle relaxed again in LDA, in our DFT code, with steps from PET-MAD (95 atoms): 1,295 s on 8 vCPUs (AMD EPYC 9755).", "tighter LDA relaxations of the phases in our DFT code (95 atoms): 199 s on 8 vCPUs (AMD EPYC 9755).", "LDA single points in our DFT code, with a search for lower electronic states (95 atoms): 503 s on 8 vCPUs (AMD EPYC 9755).", "HSE06 single points in our DFT code, with a search for lower electronic states (95 atoms): 58 s on one H100.", "r²SCAN+rVV10 single points in our DFT code, with a search for lower electronic states and Berry phases (95 atoms): 2,647 s on 8 vCPUs (Intel Xeon 6975P-C).", "r²SCAN single points in our DFT code, with a search for lower electronic states and Berry phases (95 atoms): 2,378 s on 8 vCPUs (AMD EPYC 9755).", "PBEsol single points in our DFT code, with a search for lower electronic states and Berry phases (95 atoms): 1,109 s on 8 vCPUs (AMD EPYC 9755).", "LDA single points in our DFT code, with a search for lower electronic states and Berry phases (95 atoms): 1,281 s on 8 vCPUs (AMD EPYC 9755).", "r²SCAN+rVV10 single points in our DFT code, with a search for lower electronic states, 2 runs (95 atoms): 247 to 272 s each on 8 vCPUs (AMD EPYC 9755)."]}